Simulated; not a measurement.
{"formula": "CsSrPuCl6", "space_group": "P-31c", "property": "band gap", "method": {"name": "HSE06, without phonons or spin–orbit coupling", "program": "dft", "known_error": "We have no test on such magnets, and in our tests on four magnetic dioxides of actinides HSE06 missed the measured gap by 0.3 eV on average."}, "notes": ["The least direct gap is taken within one spin.", "Spin–orbit coupling, which is left out, splits a partly filled f shell, and may change this gap markedly.", "The remaining notes are on the crystal's structure and ground state.", "A partly filled 5f shell has several states in r²SCAN, and a calculation can end in one that is up to 0.1 eV per atom above the lowest, with another gap and another ranking of the magnetic orders.", "r²SCAN puts the filled 5f levels of plutonium too high and the empty ones too low, so the real gap may be much wider than r²SCAN's, as it was by 1.5 to 2 eV in our tests of three dioxides.", "r²SCAN+rVV10 can choose the wrong magnetic order, or give one to a crystal that really has none."], "caution": "The crystal's structure or ground state is in some doubt; see the notes after the results.", "structure": {"cell": {"a": 7.478, "c": 13.837}, "sites": [["Cs", "2b", 0, 0, 0], ["Sr", "2c", "1/3", "2/3", 0.25], ["Pu", "2d", "2/3", "1/3", 0.25], ["Cl", "12i", 0.0154, 0.3891, 0.6376]], "relaxed_in": "r²SCAN+rVV10", "starting_structure": "a calculated one from the Alexandria database"}, "values": {"band_gap_eV": 3.72, "gap_type": "indirect, but nearly direct", "valence_top_at": "Γ", "conduction_bottom_at": "M", "least_direct_gap_eV": 3.74, "least_direct_gap_at": "M", "band_gap_with_spin_orbit_eV": null}, "ground_state": {"method": "r²SCAN+rVV10", "program": "dft", "energy_above_hull_meV_per_atom": 67, "band_gap_eV": 1.13, "band_gap_with_spin_orbit_eV": 0.97, "magnetic_order": "ferromagnetic", "kind_of_order_is_decided_in_this_method": false}, "notes_on_the_results": {"notes": ["Both edges belong to the majority spin.", "HSE06 with spin–orbit coupling isn't set up here for magnets. The change that the coupling makes in r²SCAN+rVV10 would leave a gap of 3.56 eV, but what it does to this partly filled shell there needn't hold in HSE06.", "The remaining notes are on the crystal's structure and ground state.", "The ground state's moments on plutonium are the spins alone, without the orbital moments that spin–orbit coupling brings. The real moments on plutonium, and their order, may be quite different, or they may vanish.", "The magnetic order is undecided, since the lowest states are too close to rank with confidence. The spins lie 7.5 Å or more apart and hardly couple, so they would be paramagnetic at all but the lowest temperatures.", "A distortion to a lower symmetry strains the crystal by up to 0.5% and shifts atoms by up to 0.05 Å, which is averaged out in the structure that is given."]}, "run_times": {"this_property": ["HSE06 single point with band energies, 2 runs (18 atoms, 12 k-points, bands at 4 k-points, spin-polarised): 5.0 to 6.1 min each on 32 vCPUs (AMD EPYC).", "PBEsol+U single point, 2 runs (18 atoms, 4 k-points, spin-polarised): 17 to 42 s each on 4 vCPUs (Intel Xeon).", "PBEsol+U search for the lowest filling of the orbitals (18 atoms, 4 k-points, spin-polarised, light settings): 1.7 min on 4 vCPUs (Intel Xeon).", "Together these used 6.1 vCPU-hours."]}}